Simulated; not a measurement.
{"formula": "Sc4NiGe8", "space_group": "Pmm2", "property": "Bader charges", "method": {"name": "r²SCAN, with Bader's analysis of the density", "program": "our DFT code", "known_error": "In our tests on over 100 crystals, our DFT code's and VASP's mean charges of an element differed by 0.01 e in the median, and by about 0.3 e at most, in perchlorates, where our DFT code's match a calculation with all the electrons."}, "notes": ["Sites are numbered by element in the order of the structure's list, and are given only where an element's atoms differ by 0.05 e or more.", "A Bader charge is not an oxidation state: in a salt it's usually smaller, and in an alloy it also counts how the atoms share the space.", "Our own script averages the atoms' charges, and gives any maximum of the density on a bond between two like atoms of a non-metal or metalloid to those atoms.", "Electrons between the atoms, as in an electride, count as an atom's unless the density has a maximum there."], "values": {"mean_charges_e": {"Sc": 1.53, "Ni": -0.62, "Ge": -0.69}, "charges_of_unlike_sites_e": {"Sc1": 1.52, "Sc2": 1.5, "Sc3": 1.51, "Sc4": 1.6, "Ge1": -0.56, "Ge2": -0.94, "Ge3": -0.88, "Ge4": -0.4, "Ge5": -0.82, "Ge6": -0.38, "Ge7": -0.93, "Ge8": -0.58}, "mean_basin_volumes_Å3": {"Sc": 11.4, "Ni": 14.2, "Ge": 21.4}}, "structure": {"cell": {"a": 3.837, "b": 3.895, "c": 15.458}, "sites": [["Sc", "1a", 0, 0, 0], ["Sc", "1b", 0, 0.5, 0.4901], ["Sc", "1c", 0.5, 0, 0.2047], ["Sc", "1d", 0.5, 0.5, 0.7025], ["Ni", "1a", 0, 0, 0.7823], ["Ge", "1a", 0, 0, 0.3491], ["Ge", "1a", 0, 0, 0.6368], ["Ge", "1b", 0, 0.5, 0.1607], ["Ge", "1b", 0, 0.5, 0.8635], ["Ge", "1c", 0.5, 0, 0.5327], ["Ge", "1c", 0.5, 0, 0.8649], ["Ge", "1d", 0.5, 0.5, 0.0533], ["Ge", "1d", 0.5, 0.5, 0.3448]], "relaxed_in": "r²SCAN", "starting_structure": "a calculated one from the Alexandria database"}, "ground_state": {"method": "r²SCAN", "program": "our DFT code", "energy_above_hull_meV_per_atom": 36, "magnetic_order": "none"}, "run_times": {"this_property": ["Our DFT code, r²SCAN single point with Bader charges (13 atoms, 392 k-points): 31 s on 16 vCPUs (AMD EPYC)."]}}